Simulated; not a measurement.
{"formula": "ScHf2NbN4", "space_group": "P2/m", "property": "electric field gradients and quadrupole couplings", "method": {"name": "r²SCAN", "program": "dft", "known_error": "In our tests on 74 crystals, 83 quadrupole couplings of various elements lay typically 10% from the measured ones, and within 25% four times in five, though small ones can be far off."}, "notes": ["The gradients are for atoms at rest. Vzz is the tensor's principal value of largest size. A coupling is the size of eQVzz/h, for the isotope's tabulated quadrupole moment Q (Stone, IAEA, INDC(NDS)-0833, 2021). A site's number counts its element's sites in the structure's order.", "Spin–orbit coupling is left out, which can move the gradients at and beside Hf. In our tests it moved some heavy elements' by next to nothing, and Bi's in Bi₂Se₃ by over half."], "caution": "Some of these results are doubtful; see the notes after them.", "structure": {"cell": {"a": 5.47, "b": 3.173, "c": 5.522, "beta": 109.45}, "sites": [["Sc", "1a", 0, 0, 0], ["Hf", "1e", 0.5, 0.5, 0], ["Hf", "1g", 0.5, 0, 0.5], ["Nb", "1f", 0, 0.5, 0.5], ["N", "2m", 0.2557, 0, 0.7558], ["N", "2n", 0.2551, 0.5, 0.2482]], "relaxed_in": "r²SCAN", "starting_structure": "a calculated one from the Alexandria database"}, "values": {"sites": {"Sc": {"Vzz_1e21_V_per_m2": -0.33, "asymmetry": 0.9, "isotope": "45Sc", "quadrupole_coupling_size_MHz": 1.77, "highest_NQR_line_MHz": 0.347}, "Hf1": {"Vzz_1e21_V_per_m2": 3.27, "asymmetry": 0.46, "isotope": "177Hf", "quadrupole_coupling_size_MHz": 266, "highest_NQR_line_MHz": 55.7}, "Hf2": {"Vzz_1e21_V_per_m2": 3.88, "asymmetry": 0.63, "isotope": "177Hf", "quadrupole_coupling_size_MHz": 316, "highest_NQR_line_MHz": 64.9}, "Nb": {"Vzz_1e21_V_per_m2": -1.49, "asymmetry": 0.84, "Vzz_axis": "at 18° to its shortest bond (to N)", "isotope": "93Nb", "quadrupole_coupling_size_MHz": 11.5, "highest_NQR_line_MHz": 1.81}, "N1": {"Vzz_1e21_V_per_m2": -0.58, "asymmetry": 0.1, "isotope": "14N", "quadrupole_coupling_size_MHz": 0.286, "highest_NQR_line_MHz": 0.221}, "N2": {"Vzz_1e21_V_per_m2": 0.52, "asymmetry": 0.1, "isotope": "14N", "quadrupole_coupling_size_MHz": 0.257, "highest_NQR_line_MHz": 0.199}}}, "ground_state": {"method": "r²SCAN", "program": "dft", "energy_above_hull_meV_per_atom": 74, "magnetic_order": "none"}, "notes_on_the_results": {"notes": ["By Löwdin's projections, Nb's d orbitals hold 3.96 electrons, and dxy + dx²−y² − (dxz + dyz)/2 − dz² is −0.06, with z along the axis of Vzz. These counts move charge from anions to cations, so they compare only between sites with like neighbours, and to about 0.03 electron. A positive imbalance makes Vzz more positive, but uneven p orbitals, which aren't counted, often outweigh it.", "At Sc, Hf1, Hf2, N1 and N2, a coarser mesh of k-points may change the gradient by up to a quarter, or by 0.04 × 10²¹ V/m² where it is small.", "Where the asymmetry is near 1, Vzz's sign and axis say little."]}, "run_times": {"this_property": ["r²SCAN single point with electric field gradients, 2 runs (8 atoms): 18 s (1,920 k-points) and 35 s (4,290 k-points) on 16 vCPUs (AMD EPYC).", "r²SCAN single point (8 atoms, 960 k-points): 17 s on 16 vCPUs (AMD EPYC).", "Together these used 19 vCPU-minutes."]}}